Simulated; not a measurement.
{"material": "SrAg", "space_group": "Pnma (62)", "method": "Plane-wave PAW DFT in our DFT code, on a perfect, fully ordered crystal, which may really be disordered, or stable only at another pressure or temperature. The main method, r²SCAN, relaxed it at 0 K within its space group, and searched its primitive cell for a lower electronic or magnetic state. Its Fermi surface is in r²SCAN, PBEsol, LAK (the meta-GGA of Lebeda, Aschebrock and Kümmel), HSE06 and r²SCAN with spin–orbit coupling, all from that structure and any moments, with no further search. Spin–orbit coupling is left out unless it's named. The interpolated bands were cut into sheets at a row of energies, for a thermal mean at 295 K, and Chambers's formula was summed over the electrons' semiclassical orbits on them, without magnetic breakdown. Except in any section on phonons, the scattering isn't calculated. Every state is assumed to have either the same mean free path λ or the same relaxation time, whose size then cancels from the weak-field Hall coefficient. In r²SCAN, PBEsol, LAK, HSE06 and r²SCAN with spin–orbit coupling the sheets are the program's coarser ones, since the run with the usual ones failed. The Hall tensors for assumed scattering in r²SCAN, PBEsol, LAK, HSE06 and r²SCAN with spin–orbit coupling, at 295 K, and any bands' parts of them, come instead from further runs, in which our own code summed the weak-field limit of Chambers's formula over the sheets' triangles, with no orbits. Those sheets were cut at the usual accuracy, though in PBEsol, LAK and r²SCAN with spin–orbit coupling without the program's optional refinement.", "definitions": "The Hall tensor R is that of E = (R B) × J, and is negative for electrons. Its mean is a third of its trace. The Hall density is 1/|eR|, from that mean, and counts the carriers only for a single round pocket. ρλ is the resistivity times an equal path, and its mean is that of the mean conductivity. The Hall mobility is the size of the mean R over the mean resistivity, so in an anisotropic metal it mixes directions. It's left out where the anisotropy is extreme, or puts it above the mobility for every choice of axes. The ballistic conductance is per area of the named plane. x lies along a, y in the plane of a and b, and z at right angles to both.", "tests": "Our tests, as shares of a Hall tensor's largest component (or of 0.5e-10 m³/C, if that is more), for assumed scattering: in the main method, finer meshes and sheets moved about 4,000 metals' tensors at 0 K by a median 0.3%, about one in 100 by over 10%, and the worst by 56%. Our own sum over the triangles stands in for the orbits where the usual sheets failed, where ρλ differs over tenfold between directions, or where the tensors at 0 and 295 K lie very far apart. In PBEsol, VASP with BoltzTraP2 repeated 131 cells of up to 8 atoms within a median 2.5% for equal paths and 5% for equal times, though a tenth were over about 20% off, and the worst 73%. The finer settings moved the mean transverse magnetoresistance at 100 T nm by a median 0.3% of itself and up to 20%, where it's over 0.001%. HSE06's k-mesh is twice as coarse as the others', and neither it nor the phonons' meshes were tested.", "lab_check": "Our Hall coefficients missed their lab check, which was fixed beforehand for equal paths. In 15 nonmagnetic compounds at room temperature, two of them silicides and none an aluminide, the main method's differed from the measured ones by a median 59%, with one sign wrong, and 5 of 14 elements' signs were wrong too. For equal times the compounds' differed by 57%, with no sign wrong. With the phonons' own scattering they differed by 39%, with no sign wrong, in the 14 that gave a value. Most of the measurements are of films or were read off figures, and three doubtful ones were left out. Other studies of three of our worst misses, which we looked for only afterwards, differ from those used by up to tenfold and lie nearer to ours, so these figures may overstate our errors up to twofold.", "series": ["The Ag–Sr system: Hall coefficients"], "doubts": ["Some of these results are doubtful; see the notes after them."], "with_the_phonons'_scattering": "Its phonons weren't calculated, so its stability is unchecked too.", "Hall_coefficient_at_295_K_for_assumed_scattering_1e-10_m3_C": {"r²SCAN": {"equal_mean_free_paths": {"field along a": 4.01, "field along b": -2.14, "field along c": -0.174, "mean": 0.565}, "equal_relaxation_times": {"field along a": 3.65, "field along b": -1.95, "field along c": 1.62, "mean": 1.1}}, "PBEsol": {"equal_mean_free_paths": {"field along a": 3.68, "field along b": -2.43, "field along c": 0.684, "mean": 0.645}, "equal_relaxation_times": {"field along a": 3.39, "field along b": -2.23, "field along c": 1.89, "mean": 1.02}}, "LAK": {"equal_mean_free_paths": {"field along a": 3.31, "field along b": -1.22, "field along c": -0.142, "mean": 0.649}, "equal_relaxation_times": {"field along a": 3.69, "field along b": -0.878, "field along c": 1.99, "mean": 1.6}}, "HSE06": {"equal_mean_free_paths": {"field along a": 3.37, "field along b": -2.39, "field along c": -0.122, "mean": 0.286}, "equal_relaxation_times": {"field along a": 2.98, "field along b": -2.61, "field along c": 0.999, "mean": 0.458}}, "r²SCAN with spin–orbit coupling": {"equal_mean_free_paths": {"field along a": 4.15, "field along b": -2.22, "field along c": -0.177, "mean": 0.586}, "equal_relaxation_times": {"field along a": 3.67, "field along b": -2.26, "field along c": 1.36, "mean": 0.923}}}, "its_mean_for_equal_paths": {"sign": "All 5 methods with a value have it positive, though they share that assumption.", "range_across_methods_1e-10_m3_C": 0.363, "as_percent_of_their_mean_size": 66.0}, "from_that_mean": {"r²SCAN": {"sign": "as of holes", "Hall_density_1e22_per_cm3": 11.0, "Hall_density_per_atom": 3.49, "Hall_mobility_for_each_nm_of_path_cm2_V_s": 0.258}, "PBEsol": {"sign": "as of holes", "Hall_density_1e22_per_cm3": 9.68, "Hall_density_per_atom": 3.06, "Hall_mobility_for_each_nm_of_path_cm2_V_s": 0.296}, "LAK": {"sign": "as of holes", "Hall_density_1e22_per_cm3": 9.61, "Hall_density_per_atom": 3.04, "Hall_mobility_for_each_nm_of_path_cm2_V_s": 0.3}, "r²SCAN with spin–orbit coupling": {"sign": "as of holes", "Hall_density_1e22_per_cm3": 10.7, "Hall_density_per_atom": 3.37, "Hall_mobility_for_each_nm_of_path_cm2_V_s": 0.265}}, "by_band_in_r²SCAN_for_equal_paths": {"about": "The bands near the Fermi level, upwards in energy, but for those with next to no part. Two that a screw axis sticks together on a face of the zone count as one.", "bands": [{"percent_of_the_conductivity": 4.2, "part_of_the_mean_Hall_coefficient_1e-10_m3_C": 1.41}, {"percent_of_the_conductivity": 50.0, "part_of_the_mean_Hall_coefficient_1e-10_m3_C": 4.37}, {"percent_of_the_conductivity": 39.3, "part_of_the_mean_Hall_coefficient_1e-10_m3_C": -2.66}, {"percent_of_the_conductivity": 6.6, "part_of_the_mean_Hall_coefficient_1e-10_m3_C": -2.56}]}, "magnetoresistance": {"about": "The rise of the resistivity in a field, in % and to no finer than 0.001, for equal paths. It depends only on the field times the path. A mean is over fields and currents along x, y and z. These values have no lab check.", "transverse_mean": {"r²SCAN": {"100 T nm": 2.9, "1000 T nm": 57.0}, "PBEsol": {"100 T nm": 3.0, "1000 T nm": 56.0}, "LAK": {"100 T nm": 3.1, "1000 T nm": 58.0}, "HSE06": {"100 T nm": 3.0, "1000 T nm": 57.0}, "r²SCAN with spin–orbit coupling": {"100 T nm": 4.3, "1000 T nm": 77.0}}, "longitudinal_mean": {"r²SCAN": {"100 T nm": 1.2, "1000 T nm": 21.0}, "PBEsol": {"100 T nm": 1.3, "1000 T nm": 22.0}, "LAK": {"100 T nm": 1.2, "1000 T nm": 21.0}, "HSE06": {"100 T nm": 1.3, "1000 T nm": 22.0}, "r²SCAN with spin–orbit coupling": {"100 T nm": 1.1, "1000 T nm": 14.0}}, "in_r²SCAN_at_100_T_nm": {"field along x": {"current along x": 1.2, "current along y": 4.6, "current along z": 2.6}, "field along y": {"current along x": 2.5, "current along y": 1.2, "current along z": 1.8}, "field along z": {"current along x": 3.0, "current along y": 3.1, "current along z": 1.2}}}, "Fermi_surface": {"r²SCAN": {"rho_lambda_1e-16_ohm_m2": {"along a": 20.4, "along b": 17.7, "along c": 31.7, "mean": 21.9}, "mean_speed_1e5_m_s": 5.39, "ballistic_conductance_1e15_S_m2": {"(001)": 0.272, "(100)": 0.333, "(010)": 0.362, "(110)": 0.385, "(101)": 0.282, "(011)": 0.341, "(111)": 0.345}}, "PBEsol": {"rho_lambda_1e-16_ohm_m2": {"along a": 20.6, "along b": 17.6, "along c": 30.8, "mean": 21.8}, "mean_speed_1e5_m_s": 5.24, "ballistic_conductance_1e15_S_m2": {"(001)": 0.278, "(100)": 0.334, "(010)": 0.366, "(110)": 0.387, "(101)": 0.286, "(011)": 0.346, "(111)": 0.349}}, "LAK": {"rho_lambda_1e-16_ohm_m2": {"along a": 19.7, "along b": 17.6, "along c": 32.4, "mean": 21.6}, "mean_speed_1e5_m_s": 5.38, "ballistic_conductance_1e15_S_m2": {"(001)": 0.27, "(100)": 0.341, "(010)": 0.366, "(110)": 0.39, "(101)": 0.282, "(011)": 0.341, "(111)": 0.347}}, "HSE06": {"rho_lambda_1e-16_ohm_m2": {"along a": 20.3, "along b": 16.8, "along c": 30.5, "mean": 21.2}, "mean_speed_1e5_m_s": 6.15, "ballistic_conductance_1e15_S_m2": {"(001)": 0.283, "(100)": 0.338, "(010)": 0.379, "(110)": 0.402, "(101)": 0.29, "(011)": 0.358, "(111)": 0.361}}, "r²SCAN with spin–orbit coupling": {"rho_lambda_1e-16_ohm_m2": {"along a": 20.7, "along b": 18.0, "along c": 31.7, "mean": 22.1}, "mean_speed_1e5_m_s": 5.33, "ballistic_conductance_1e15_S_m2": {"(001)": 0.269, "(100)": 0.327, "(010)": 0.356, "(110)": 0.38, "(101)": 0.279, "(011)": 0.337, "(111)": 0.342}}}, "at_0_K": {"Hall_coefficient_1e-10_m3_C": {"r²SCAN": {"equal_mean_free_paths": {"field along a": 3.01, "field along b": -2.44, "field along c": -0.827, "mean": -0.088}, "equal_relaxation_times": {"field along a": 3.98, "field along b": -2.02, "field along c": 1.48, "mean": 1.15}}}, "largest_change_of_a_component_with_finer_meshes_and_sheets_in_r²SCAN": {"equal_mean_free_paths": {"1e-10_m3_C": 0.019, "percent_of_the_largest_component": 0.6}, "equal_relaxation_times": {"1e-10_m3_C": 0.017, "percent_of_the_largest_component": 0.4}}}, "copper_calculated_likewise": {"Hall_coefficient_at_295_K_1e-10_m3_C": {"with_the_phonons'_scattering": {"r²SCAN": -0.399, "PBEsol": -0.389, "RPBE": -0.477}, "equal_mean_free_paths": {"r²SCAN": -0.357, "PBEsol": -0.358, "LAK": -0.35, "HSE06": -0.375}, "equal_relaxation_times": {"r²SCAN": -0.452, "PBEsol": -0.453, "LAK": -0.444, "HSE06": -0.472}}, "transverse_magnetoresistance_at_100_T_nm_percent": {"r²SCAN": 0.027, "PBEsol": 0.027, "LAK": 0.027, "HSE06": 0.028}}, "structure_in_r²SCAN": {"conventional_cell": {"lengths_A": [16.6666, 4.7724, 6.357], "angles_deg": [90.0, 90.0, 90.0]}, "primitive_vectors_A": [[16.6666, 0.0, 0.0], [0.0, 4.7724, 0.0], [0.0, 0.0, 6.357]], "fractional_sites": [["Sr", 0.0347, 0.25, 0.2451], ["Sr", 0.4653, 0.75, 0.7451], ["Sr", 0.9653, 0.75, 0.7549], ["Sr", 0.5347, 0.25, 0.2549], ["Sr", 0.285, 0.25, 0.0078], ["Sr", 0.215, 0.75, 0.5078], ["Sr", 0.715, 0.75, 0.9922], ["Sr", 0.785, 0.25, 0.4922], ["Ag", 0.1082, 0.25, 0.7572], ["Ag", 0.3918, 0.75, 0.2572], ["Ag", 0.8918, 0.75, 0.2428], ["Ag", 0.6082, 0.25, 0.7428], ["Ag", 0.3576, 0.25, 0.4968], ["Ag", 0.1424, 0.75, 0.9968], ["Ag", 0.6424, 0.75, 0.5032], ["Ag", 0.8576, 0.25, 0.0032]]}, "notes_on_the_results": {"doubts": ["For a field along at least one axis, the Hall coefficient's sign depends on the scattering.", "In r²SCAN its bands' parts of the mean Hall coefficient for equal paths nearly cancel, so unequal scattering could change even its sign."]}, "run_times": ["r²SCAN relaxation of the crystal, with a search for lower electronic states, in our DFT code (16 atoms): 290 s on 32 vCPUs (AMD EPYC).", "r²SCAN Fermi sheets at 295 K, with their orbits in a magnetic field, in our DFT code, in which at least one calculation stopped for want of memory: 252 s on 16 vCPUs (Intel Xeon).", "r²SCAN Fermi sheets at 295 K, with their orbits in a magnetic field, in our DFT code (16 atoms): 194 s on 16 vCPUs (Intel Xeon).", "r²SCAN Fermi sheets at 0 K, with their orbits in a magnetic field, in our DFT code, 2 runs (16 atoms): 141 to 301 s each on 16 vCPUs (AMD EPYC, Intel Xeon).", "PBEsol Fermi sheets at 295 K, with their orbits in a magnetic field, in our DFT code, in which at least one calculation stopped for want of memory: 339 s on 16 vCPUs (Intel Xeon).", "PBEsol Fermi sheets at 295 K, with their orbits in a magnetic field, in our DFT code (16 atoms): 154 s on 16 vCPUs (Intel Xeon).", "LAK Fermi sheets at 295 K, with their orbits in a magnetic field, in our DFT code, in which at least one calculation stopped for want of memory: 216 s on 16 vCPUs (AMD EPYC).", "LAK Fermi sheets at 295 K, with their orbits in a magnetic field, in our DFT code (16 atoms): 290 s on 16 vCPUs (Intel Xeon).", "HSE06 Fermi sheets at 295 K, with their orbits in a magnetic field, in our DFT code, in which at least one calculation stopped for want of memory: 267 s on 16 vCPUs (AMD EPYC).", "HSE06 Fermi sheets at 295 K, with their orbits in a magnetic field, in our DFT code (16 atoms): 145 s on 16 vCPUs (Intel Xeon).", "r²SCAN with spin–orbit coupling Fermi sheets at 295 K, with their orbits in a magnetic field, in our DFT code, in which at least one calculation stopped for want of memory: 1,210 s on 16 vCPUs (Intel Xeon).", "r²SCAN with spin–orbit coupling Fermi sheets at 295 K, with their orbits in a magnetic field, in our DFT code (16 atoms): 392 s on 16 vCPUs (Intel Xeon).", "r²SCAN Fermi sheets at 295 K, for the sum over their triangles, in our DFT code (16 atoms): 1,569 s on 16 vCPUs (Intel Xeon).", "PBEsol Fermi sheets at 295 K, for the sum over their triangles, in our DFT code (16 atoms): 172 s on 16 vCPUs (Intel Xeon).", "LAK Fermi sheets at 295 K, for the sum over their triangles, in our DFT code (16 atoms): 292 s on 16 vCPUs (Intel Xeon).", "HSE06 Fermi sheets at 295 K, for the sum over their triangles, in our DFT code, 2 runs (16 atoms): 194 to 1,214 s each on 16 vCPUs (AMD EPYC).", "r²SCAN with spin–orbit coupling Fermi sheets at 295 K, for the sum over their triangles, in our DFT code (16 atoms): 282 s on 16 vCPUs (AMD EPYC)."]}